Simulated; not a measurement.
{"material": "amorphous Sn₅₂Si₂₆Zn₂₂ oxide", "nominal_atomic_percent": {"O": 64.03, "Si": 9.35, "Sn": 18.71, "Zn": 7.91}, "how_its_cells_were_made": "The learned potential PET-MAD-S 1.6 cooled 6 melts of about 102 atoms (starting temperature 3500 to 3800 K) at 77 to 84 K/ps, with its pressure corrected to DFT's, to 45% of their starting temperature, and then to 300 K in a few ps. VASP, in r²SCAN+rVV10 without spin, then relaxed each glass's atoms and volume at 0 K. Springs kept the hot anions from pairing. So fast a quench leaves more disorder than a real glass has, and the composition may really crystallise or unmix.", "cell": "Number 3 of 6. One cell's values scatter about the glass's.", "atoms_in_the_cell": {"O": 64, "Si": 9, "Sn": 19, "Zn": 8}, "structure": {"method": "A learned potential's quench, last relaxed in r²SCAN+rVV10 by our DFT code.", "cubic_cell_side_angstrom": 10.889, "positions_angstrom": {"O": [[3.81, 0.61, 7.86], [8.23, 9.48, 9.86], [10.01, 7.08, 3.38], [6.92, 6.24, 3.59], [6.66, 0.55, 8.6], [1.67, 2.11, 3.28], [0.59, 0.18, 7.51], [4.31, 6.25, 2.26], [1.75, 2.26, 9.57], [7.5, 5.78, 0.24], [2.56, 9.65, 5.23], [7.42, 2.05, 10.71], [5.67, 10.76, 0.07], [2.39, 7.2, 9.47], [9.08, 2.08, 2.48], [6.25, 7.4, 5.88], [5.25, 8.32, 3.64], [3.08, 5.14, 0.05], [2.71, 8.96, 7.68], [3.24, 4.22, 5.14], [5.36, 4.77, 6.64], [3.57, 9.45, 10.12], [10.57, 1.19, 4.82], [0.48, 3.18, 7.22], [9.74, 0.55, 10.09], [3.18, 6.15, 6.98], [9.08, 7.5, 5.94], [8.48, 9.88, 7.16], [10.06, 5.63, 7.5], [4.02, 3.15, 2.32], [8.58, 10.26, 1.86], [10.21, 9.51, 4.48], [6.09, 3.47, 4.47], [6.11, 2.33, 6.85], [0.68, 10.7, 2.21], [5.83, 10.17, 6.33], [7.86, 6.98, 8.56], [3.27, 3.59, 7.76], [6.78, 3.91, 1.74], [9.63, 7.58, 0.5], [1.47, 7.19, 1.05], [8.82, 1.72, 7.29], [2.95, 0.76, 1.24], [4.69, 2.5, 10.16], [5.77, 8.59, 8.69], [7.85, 1.02, 4.58], [7.85, 8.62, 4.09], [7.03, 4.22, 9.2], [0.56, 5.42, 10.32], [0.67, 7.32, 5.97], [9.53, 4.57, 1.59], [2.89, 7.14, 4.19], [6.29, 7.83, 0.88], [0.57, 2.25, 1.16], [1.05, 9.51, 9.96], [9.61, 3.52, 9.7], [2.47, 1.44, 5.79], [6.28, 1.12, 2.14], [4.62, 1.01, 4.32], [9.98, 3.94, 4.46], [3.34, 8.79, 2.0], [1.09, 4.94, 2.46], [7.97, 4.15, 6.29], [10.43, 8.18, 8.2]], "Si": [[3.72, 4.7, 6.62], [6.44, 3.75, 6.02], [1.54, 1.16, 1.92], [2.34, 8.79, 9.24], [10.33, 7.13, 6.98], [3.86, 7.67, 3.05], [9.38, 8.1, 4.42], [1.89, 6.23, 10.64], [6.56, 7.65, 4.32]], "Sn": [[7.2, 2.47, 3.19], [1.93, 1.82, 7.67], [9.51, 0.2, 3.39], [10.19, 10.04, 8.75], [10.74, 3.39, 2.75], [3.42, 2.54, 4.2], [9.84, 2.77, 6.0], [4.73, 1.63, 1.09], [7.39, 0.59, 6.53], [7.16, 8.37, 7.3], [8.22, 3.92, 0.13], [2.54, 7.75, 6.05], [6.26, 5.93, 1.8], [3.98, 10.87, 5.89], [7.93, 0.16, 0.2], [5.0, 10.33, 9.0], [7.89, 7.63, 10.48], [6.32, 2.46, 8.95], [10.58, 6.31, 1.64]], "Zn": [[4.84, 9.08, 0.82], [8.19, 5.17, 7.94], [0.12, 4.49, 8.71], [2.95, 4.79, 2.02], [1.52, 9.22, 1.14], [0.78, 10.61, 5.57], [3.11, 3.65, 9.75], [10.82, 2.12, 10.21]]}}, "density": {"method": "The volume that VASP's r²SCAN+rVV10 gave after the learned potential's quench.", "known_error": "It was 4% from the measured density (root mean square) in 45 oxide glasses and dense films.", "g_per_cm3": 5.22}, "thermal_conductivity": {"method": "Calculated by the harmonic theory of Allen and Feldman, in r²SCAN+rVV10 without spin, by our plane-wave PAW DFT code. That relaxed the cell's atoms again at its volume, to 0.003 eV/Å, and found its force constants by perturbation theory, at 500 eV and Γ. They were interpolated to 4×4×4 wavevectors, with the long-ranged forces of the Born charges. A mode's diffusivity sums its couplings to the others by the heat flux, and we gave that sum's delta function a Gaussian's standard deviation of 1.2 meV, which is four spacings of the lower half of the modes. The modes have Bose–Einstein statistics, and the structure is frozen at every temperature. Anharmonicity, the long free paths of sound waves, any electrons' heat and a film's interfaces are left out.", "known_error": "It usually reads low, and it failed its check on films. For about 55 bulk oxide glasses at room temperature, it gave a median 0.8 of the measured value, and 0.65 to 1.1 for eight in ten. About a quarter of those were measured as diffusivities, which we multiplied by our own heat capacities. For 19 oxide and nitride films the median was 0.8 too, but that range was 0.5 to 1.6, and it predicted the changes between one laboratory's films no better than assuming none. In–Zn and In–Ga–Zn oxides read 0.45 to 0.75, and no oxide of Hf or Zr could be checked. Other temperatures are nearly unchecked, and the cold values can be much lower still, as Si₃N₄'s was at 100 K.", "at_300_k_w_per_m_k": 0.651, "along_x_y_and_z_at_300_k_w_per_m_k": [0.654, 0.638, 0.66], "by_temperature_w_per_m_k": {"100 K": 0.393, "150 K": 0.5, "200 K": 0.569, "250 K": 0.617, "300 K": 0.651, "400 K": 0.693, "500 K": 0.717, "600 K": 0.732}}, "dielectric_response": {"method": "Perturbation theory in r²SCAN+rVV10 by our DFT code, on a shifted 2×2×2 mesh, with the ions' part from the harmonic modes at Γ. One soft mode can dominate that part in a cell.", "known_error": "These weren't themselves checked against measurements. In 356 oxide cells both constants were a median 2% above those of a method in VASP, whose static constant erred by about 25% against measured oxides. That one was 1.6 to 1.8 times too high for five of nine films with much La or Zr, and only 0.4 to 0.6 of the four highest measured constants, those of Nb₂O₅, SrTa₂O₆, LaLuO₃ and a bismuth borate.", "electronic_dielectric_constant": 3.59, "static_dielectric_constant": 12.1, "mean_born_charges_e": {"O": -1.9, "Si": 3.31, "Sn": 3.9, "Zn": 2.21}}, "run_times": ["r²SCAN+rVV10 relaxation, perturbation theory with a field and Allen–Feldman sums in our DFT code (100 atoms): 544 s on 16 vCPUs (AMD EPYC)."]}